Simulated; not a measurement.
{"material": "Sm on GaN(10-10)", "family": "contacts to nitride semiconductors", "design": {"semiconductor": "GaN", "face": "(10-10)", "contact": "Sm"}, "name": "Sm on GaN(10-10)", "semiconductor": "GaN", "semiconductor_face": "(10-10)", "contact": "Sm", "contact_structure": "double hcp", "contact_space_group": "P6_3/mmc", "spin": "none, so any magnetic order is left out", "terminating_element": null, "segregated_element": null, "method": "Periodic cells of alternating semiconductor and contact, each with two interfaces and its own orientation of the contact, which takes the strain. The learned potential PET-MAD chose each cell's endings and arrangement. Our DFT code then relaxed all but the semiconductor's middle in r²SCAN (PAW, 480 eV). A barrier joins r²SCAN's Fermi level to the bulk's HSE06 band edges through the electrostatic potential in that middle, with spin–orbit coupling in the valence edge. It and the interface energy are means of the cell's two interfaces. The interface energy is against the bulk semiconductor and the strained contact, whose strain energy is the learned potential's, at the chemical potentials given, which are in the middle of any range that is left free, and against the pure element for any added atoms. That with no reservoir has each cell at the potentials that favour it least, of those that the two crystals allow. A relaxation has settled once its forces are under 0.12 eV/Å and the next step promises under 0.03 eV, or once they are under 0.35 eV/Å and two steps have gained under 0.03 eV.", "check_against_measurements": {"summary": "This method failed its comparison with measurements on such contacts. Against published electron barriers of 13 contacts on GaN and AlN, it was 1.16 eV off (root mean square), though studies of n-type and p-type layers differ by more than that among themselves. Within one study, the difference between two contacts was 1.00 eV off, which is worse than the 0.42 eV of predicting none. AlGaN₂, BN, most compounds and interface energies are unchecked. That comparison came before the search was made to favour stoichiometric faces, and a rerun of most of its cases was still worse than predicting none. The calculated gaps of GaN and AlN are 3.15 and 5.61 eV, against a measured 3.43 (Liu et al., MRS Proceedings) and 6.02 (Physical Review B 82, 075208, 2010). So these values are this method's, and aren't known to be a real contact's.", "properties": {}}, "known_limit": "Where our DFT code holds a lanthanide's 4f shell in the core, it uses pslibrary's PAW files with an added f projector. That projector was set by agreement with VASP, so a repeat in VASP isn't wholly independent.", "notes": ["the 4f electrons of Sm are held in the core, as for a trivalent atom", "every interface is clean and at 0 K; the search lets the outer 3 to 4 Å of each crystal mix, which for a reactive metal can take up most or all of the contact, as that may be only 11 Å thick", "the search is short and can miss the lowest arrangement, and the barriers have no image lowering or band bending", "the k-mesh is shifted to leave out the zone's centre, so states at a band's very edge aren't sampled; a negative barrier means that the Fermi level lies in the band, and its size is rough", "VASP supplied the band edges' small steps from the k-mesh to the true extrema, and the spin–orbit shift", "the learned potential was given Y in place of Sm", "in choosing the cells, any more or less N than a stoichiometric face has was priced at whichever end of the semiconductor's range of chemical potentials favours it least"], "caution": "Some of these results are doubtful; see the notes after them.", "electron_barrier_eV": 0.68, "hole_barrier_eV": 2.48, "hse06_band_gap_eV": 3.15, "interface_energy_J_per_m2": -1.79, "interface_energy_with_no_reservoir_J_per_m2": -1.47, "values_are": "means over the cells", "cells_without_a_result": 0, "barrier_standard_error_eV": 0.27, "barrier_standard_error_is": "from the 0.27 eV by which such a contact's cells usually scatter", "chemical_potentials_against_the_elements_eV": {"Ga": -0.65, "N": -0.65, "Sm": 0.0}, "cells": [{"contact_face": "(0001)", "contact_strains_percent": [0.8, -5.2], "area_angstrom2": 33.1, "formula": "Ga29N31Sm23", "electron_barrier_eV": 0.68, "hole_barrier_eV": 2.48, "interface_energy_J_per_m2": -1.79, "rough_electron_barriers_at_the_semiconductors_upper_and_lower_faces_from_the_field_in_its_middle_eV": [0.91, 0.44], "k_mesh": [6, 6, 1], "largest_force_eV_per_angstrom": 0.06, "relaxation_settled": true, "thickest_mixed_layer_angstrom": 3.3, "contact_atoms": 23, "contact_atoms_over_3.6_angstrom_from_the_semiconductors": 12, "structure_from_the_learned_potential": {"lattice_angstrom": [[3.188, 5.194, 0.0], [-3.188, 5.194, 0.0], [-2.06, -0.757, 42.275]], "species": ["Sm", "Sm", "Sm", "N", "Ga", "N", "Sm", "Sm", "Ga", "N", "Ga", "N", "N", "N", "Ga", "Ga", "Ga", "N", "Ga", "N", "Ga", "N", "Ga", "N", "Ga", "N", "Ga", "N", "Ga", "N", "Ga", "N", "Ga", "N", "Ga", "N", "Ga", "N", "Ga", "N", "Ga", "N", "Ga", "N", "Ga", "N", "Ga", "N", "Ga", "Ga", "N", "N", "Ga", "N", "Ga", "N", "N", "Ga", "Ga", "N", "Ga", "N", "N", "Sm", "Sm", "Sm", "Ga", "N", "Sm", "Sm", "Sm", "Sm", "Sm", "Sm", "Sm", "Sm", "Sm", "Sm", "Sm", "Sm", "Sm", "Sm", "Sm"], "cartesian_positions_angstrom": [[-0.008, 3.762, -12.479], [0.075, 7.188, -12.458], [-0.003, 0.326, -11.54], [-1.131, 2.199, -11.518], [-0.475, 5.563, -10.085], [2.909, 5.484, -9.315], [1.74, 7.444, -9.283], [1.709, 3.517, -9.165], [-0.064, 5.213, -7.487], [0.037, 3.17, -7.445], [-3.157, 5.217, -7.389], [0.012, 8.412, -7.415], [1.568, 5.845, -6.499], [-1.593, 5.809, -6.448], [1.598, 7.811, -6.389], [-1.582, 7.756, -6.389], [1.588, 5.205, -4.616], [1.596, 3.244, -4.608], [-1.592, 5.195, -4.579], [-1.59, 3.245, -4.597], [0.0, 2.599, -3.682], [0.0, 0.642, -3.682], [0.0, 7.792, -3.682], [0.0, 5.836, -3.682], [0.0, 0.002, -1.841], [0.0, 8.433, -1.841], [0.0, 5.196, -1.841], [0.0, 3.239, -1.841], [1.594, 2.599, -0.92], [-1.594, 5.836, -0.92], [-1.594, 2.599, -0.92], [1.594, 5.836, -0.92], [-1.594, 5.196, 0.92], [-1.594, 3.239, 0.92], [1.594, 5.196, 0.92], [1.594, 3.239, 0.92], [0.0, 7.792, 1.841], [0.0, 5.836, 1.841], [0.0, 2.599, 1.841], [0.0, 0.642, 1.841], [0.0, 5.196, 3.682], [0.0, 3.239, 3.682], [0.0, 0.002, 3.682], [0.0, 8.433, 3.682], [-1.595, 2.594, 4.578], [1.594, 5.832, 4.618], [1.596, 2.607, 4.595], [-1.594, 5.844, 4.606], [-1.591, 5.195, 6.422], [1.594, 5.195, 6.449], [-1.598, 3.24, 6.407], [1.596, 3.242, 6.455], [-0.017, 2.608, 7.331], [0.011, 0.653, 7.381], [0.017, 7.805, 7.35], [-0.006, 5.847, 7.386], [-0.128, 3.247, 9.144], [-3.123, 5.208, 9.18], [-0.084, 5.197, 9.183], [0.11, 8.454, 9.177], [1.604, 7.748, 10.206], [1.593, 5.608, 10.252], [-1.563, 5.834, 10.355], [1.558, 2.942, 10.476], [-2.919, 5.413, 12.177], [0.191, 5.727, 12.21], [-1.308, 2.883, 12.766], [-1.571, 6.19, 13.713], [-1.051, 8.144, 14.52], [-0.977, 4.664, 15.205], [2.467, 6.404, 15.209], [1.204, 4.606, 18.002], [1.086, 8.111, 18.053], [-2.018, 6.438, 18.13], [-0.917, 8.117, 20.974], [2.261, 6.376, 20.957], [-0.913, 4.64, 20.947], [1.17, 4.652, 23.936], [1.183, 8.113, 23.942], [-2.012, 6.383, 23.938], [0.082, 2.966, 26.906], [0.078, 6.362, 26.826], [0.02, 9.855, 26.852]]}, "structure_relaxed_in_r2scan": {"lattice_angstrom": [[3.188, 5.194, 0.0], [-3.188, 5.194, 0.0], [-1.974, -0.784, 42.578]], "species": ["Sm", "Sm", "Sm", "N", "Ga", "N", "Sm", "Sm", "Ga", "N", "Ga", "N", "N", "N", "Ga", "Ga", "Ga", "N", "Ga", "N", "Ga", "N", "Ga", "N", "Ga", "N", "Ga", "N", "Ga", "N", "Ga", "N", "Ga", "N", "Ga", "N", "Ga", "N", "Ga", "N", "Ga", "N", "Ga", "N", "Ga", "N", "Ga", "N", "Ga", "Ga", "N", "N", "Ga", "N", "Ga", "N", "N", "Ga", "Ga", "N", "Ga", "N", "N", "Sm", "Sm", "Sm", "Ga", "N", "Sm", "Sm", "Sm", "Sm", "Sm", "Sm", "Sm", "Sm", "Sm", "Sm", "Sm", "Sm", "Sm", "Sm", "Sm"], "cartesian_positions_angstrom": [[0.068, 3.819, -12.624], [0.084, 7.189, -12.548], [0.03, 0.336, -11.656], [-1.091, 2.312, -11.526], [-0.478, 5.621, -10.078], [2.957, 5.457, -9.332], [1.725, 7.433, -9.276], [1.665, 3.466, -9.297], [-0.053, 5.217, -7.482], [0.028, 3.196, -7.397], [-3.155, 5.189, -7.406], [0.007, 8.406, -7.385], [1.586, 5.855, -6.49], [-1.596, 5.817, -6.446], [1.599, 7.82, -6.38], [-1.581, 7.768, -6.406], [1.59, 5.203, -4.633], [1.595, 3.244, -4.592], [-1.594, 5.2, -4.598], [-1.592, 3.25, -4.572], [0.0, 2.599, -3.682], [0.0, 0.642, -3.682], [0.0, 7.792, -3.682], [0.0, 5.836, -3.682], [0.0, 0.002, -1.841], [0.0, 8.433, -1.841], [0.0, 5.196, -1.841], [0.0, 3.239, -1.841], [1.594, 2.599, -0.92], [-1.594, 5.836, -0.92], [-1.594, 2.599, -0.92], [1.594, 5.836, -0.92], [-1.594, 5.196, 0.92], [-1.594, 3.239, 0.92], [1.594, 5.196, 0.92], [1.594, 3.239, 0.92], [0.0, 7.792, 1.841], [0.0, 5.836, 1.841], [0.0, 2.599, 1.841], [0.0, 0.642, 1.841], [0.0, 5.196, 3.682], [0.0, 3.239, 3.682], [0.0, 0.002, 3.682], [0.0, 8.433, 3.682], [-1.596, 2.594, 4.587], [1.594, 5.832, 4.605], [1.596, 2.605, 4.604], [-1.593, 5.844, 4.594], [-1.59, 5.193, 6.427], [1.593, 5.194, 6.451], [-1.601, 3.242, 6.4], [1.596, 3.242, 6.445], [-0.019, 2.605, 7.335], [0.01, 0.653, 7.349], [0.014, 7.804, 7.365], [-0.005, 5.846, 7.363], [-0.131, 3.245, 9.126], [-3.126, 5.219, 9.175], [-0.07, 5.199, 9.191], [0.095, 8.461, 9.168], [1.599, 7.75, 10.223], [1.603, 5.644, 10.203], [-1.568, 5.802, 10.294], [1.535, 2.915, 10.569], [-2.756, 5.18, 12.258], [0.355, 5.852, 12.34], [-1.011, 2.864, 12.86], [-1.496, 6.188, 13.822], [-0.966, 8.131, 14.819], [-0.885, 4.653, 15.437], [2.563, 6.357, 15.338], [1.231, 4.615, 18.278], [1.049, 8.049, 18.173], [-2.044, 6.469, 18.286], [-0.874, 8.091, 21.196], [2.31, 6.36, 21.17], [-0.895, 4.603, 21.1], [1.149, 4.617, 24.118], [1.183, 8.052, 24.157], [-2.009, 6.32, 24.148], [0.081, 2.938, 27.008], [0.049, 6.312, 26.997], [-0.092, 9.847, 27.094]]}}], "notes_on_the_results": {"notes": ["in its cell the two crystals have mixed, so the interface isn't abrupt: the barrier there is that of the mixed layer found, and not of the contact's own crystal and face, and the interface energy includes the heat of that reaction, as far as this thin cell and short search let it go", "the search could add or remove atoms at the chemical potentials given, as if from a reservoir, and the interface energy includes what that gained; had the two crystals been their only source, with pure elements left over, the same cells would give −1.47 J/m², or less if those elements reacted in turn"]}, "run_times": ["structure search with the learned potential PET-MAD (83 atoms): 562 s on 16 vCPUs (AMD EPYC).", "r²SCAN relaxation in our DFT code (83 atoms): 252 s on 16 vCPUs (AMD EPYC).", "r²SCAN single point in our DFT code (83 atoms): 542 s on 16 vCPUs (AMD EPYC)."]}